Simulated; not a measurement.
{"material": "amorphous Hf₀.₉Sc₀.₁O₁.₉₅ on monolayer MoS₂", "family": "amorphous insulators on monolayer channels", "design": {"channel": "MoS2", "host": "Hf", "guest": "Sc", "share": 0.1, "nitrogen": 0}, "what": "one cell of amorphous Hf₀.₉Sc₀.₁O₁.₉₅", "formula": "Hf32Sc4O70", "method": "Quenched from the melt with the learned potential PET-MAD, which also gave the vibrations, and relaxed with its cell in r²SCAN (our DFT code). The gap with vibrations is from one snapshot, so its difference from the gap at rest is noisy. A gap is at Γ. It passes over one filled level for every 20 anions, and up to as many empty ones that are spread over fewer than ten atoms. The optical permittivity is from r²SCAN in VASP.", "check_against_measurements": {"summary": "This method failed its check, against 20 barriers for holes by photoemission on MoS₂ and WS₂ of one or more layers. A change of insulator was 1.31 eV off (root mean square), where 0.5 was allowed and predicting no change gives 1.28. The values were 1.0 eV off, and the worst, one each of TiO₂ and ZnO, 2.5 eV. Three changes of channel on silica were 0.95 eV off, against 0.57. Six conduction edges by internal photoemission were from 0.4 eV too low to 1.4 eV too high. These figures are from before hydrogen was tethered to the anions in the melt. The channel's gap, which the barrier for electrons subtracts, is unchecked, as are the density, the permittivity and the bonds.", "properties": {}}, "caveats": ["By our own rule, a cell is partly crystallised if its cations' strongest Bragg peak is over half a perfect crystal's. Glassy ones have 0.15 to 0.4 of it, and some lie between.", "The hybrid's gaps of these glasses can miss those of real films by about 2 eV either way. Silica's is 9.9 eV against a measured 8.9 (Afanas'ev and Stesmans, 2000)."], "quench_ps": 13.8, "partly_crystallised": false, "density_g_cm3": 8.221, "optical_permittivity_zz": 3.975, "gap_ev": {"r2scan": 4.577, "hse06": 5.692, "dielectric_dependent_pbe0": 6.465, "dielectric_dependent_pbe0_with_vibrations": 6.257}, "cations": {"Hf": {"anions_around": 6.281, "median_bond_angstrom": 2.098}, "Sc": {"anions_around": 6.0, "median_bond_angstrom": 2.099}}, "largest_force_left_ev_angstrom": 0.038, "structure_from_learned_potential": {"lattice_angstrom": [[11.216, 0.0, 0.0], [0.0, 11.216, 0.0], [0.0, 0.0, 11.216]], "sites_fractional": [["O", 0.6188, 0.3981, 0.8732], ["Hf", 0.7708, 0.7567, 0.9051], ["Hf", 0.6539, 0.0639, 0.4927], ["Sc", 0.1097, 0.0865, 0.5523], ["Hf", 0.9393, 0.2206, 0.0682], ["Hf", 0.6012, 0.3282, 0.0731], ["O", 0.4295, 0.5111, 0.7024], ["O", 0.2895, 0.7883, 0.8541], ["O", 0.0615, 0.9276, 0.4482], ["O", 0.0502, 0.2781, 0.5023], ["O", 0.9796, 0.4216, 0.775], ["O", 0.5455, 0.1997, 0.1935], ["O", 0.8385, 0.0756, 0.0912], ["Hf", 0.124, 0.8673, 0.8229], ["O", 0.9525, 0.2645, 0.2339], ["Hf", 0.8056, 0.6091, 0.5613], ["Hf", 0.6381, 0.7659, 0.381], ["Hf", 0.8821, 0.0122, 0.7349], ["Hf", 0.5657, 0.5596, 0.8024], ["Hf", 0.337, 0.0827, 0.738], ["O", 0.5212, 0.7336, 0.746], ["O", 0.2234, 0.02, 0.8611], ["O", 0.6731, 0.058, 0.676], ["O", 0.9749, 0.6659, 0.5129], ["O", 0.1728, 0.5596, 0.9206], ["Hf", 0.2728, 0.4326, 0.188], ["Hf", 0.8839, 0.9261, 0.3876], ["O", 0.6955, 0.7657, 0.5581], ["O", 0.7832, 0.3087, 0.7398], ["Sc", 0.2098, 0.1543, 0.9886], ["O", 0.954, 0.7287, 0.1477], ["O", 0.8011, 0.8632, 0.0373], ["O", 0.4803, 0.2101, 0.7186], ["O", 0.0762, 0.0785, 0.091], ["O", 0.4083, 0.7668, 0.0848], ["Hf", 0.6174, 0.8758, 0.6968], ["O", 0.6142, 0.6785, 0.9494], ["Hf", 0.6464, 0.2068, 0.796], ["Hf", 0.4581, 0.8083, 0.9107], ["O", 0.4857, 0.0962, 0.3909], ["O", 0.7772, 0.0919, 0.8606], ["O", 0.4645, 0.7729, 0.3725], ["O", 0.8705, 0.4397, 0.5204], ["Hf", 0.2758, 0.6151, 0.7821], ["Hf", 0.729, 0.5287, 0.2534], ["O", 0.5297, 0.9324, 0.548], ["O", 0.8604, 0.606, 0.9365], ["O", 0.6718, 0.5005, 0.0833], ["O", 0.0365, 0.7725, 0.946], ["Hf", 0.031, 0.6098, 0.0262], ["O", 0.1449, 0.6, 0.1704], ["O", 0.3512, 0.3068, 0.2867], ["O", 0.2089, 0.3402, 0.0513], ["O", 0.1536, 0.418, 0.3307], ["O", 0.5537, 0.9612, 0.1109], ["O", 0.787, 0.3072, 0.01], ["O", 0.9714, 0.9669, 0.2447], ["Hf", 0.975, 0.9114, 0.0671], ["O", 0.6565, 0.2351, 0.4752], ["Hf", 0.3579, 0.3428, 0.6783], ["Hf", 0.5038, 0.5999, 0.0919], ["O", 0.6332, 0.3846, 0.2716], ["O", 0.692, 0.5849, 0.4247], ["O", 0.7995, 0.8419, 0.7483], ["Hf", 0.9343, 0.3198, 0.6389], ["O", 0.1578, 0.8578, 0.1441], ["O", 0.2486, 0.2119, 0.6102], ["O", 0.2975, 0.0888, 0.1383], ["O", 0.9793, 0.9715, 0.8863], ["O", 0.406, 0.3469, 0.5032], ["O", 0.2914, 0.7559, 0.5616], ["Hf", 0.1124, 0.778, 0.5518], ["Hf", 0.2797, 0.7473, 0.2223], ["Hf", 0.134, 0.3795, 0.8819], ["O", 0.9827, 0.1492, 0.6785], ["O", 0.8375, 0.0258, 0.5285], ["O", 0.4536, 0.9568, 0.7846], ["O", 0.6263, 0.6736, 0.2204], ["O", 0.214, 0.4477, 0.7252], ["O", 0.2828, 0.251, 0.8392], ["O", 0.4496, 0.423, 0.0838], ["O", 0.7384, 0.5712, 0.7299], ["O", 0.6307, 0.8923, 0.8885], ["O", 0.0507, 0.2248, 0.9217], ["Hf", 0.4504, 0.0499, 0.216], ["Hf", 0.8277, 0.4338, 0.8854], ["Hf", 0.3718, 0.8864, 0.4802], ["Sc", 0.238, 0.2886, 0.4314], ["O", 0.2685, 0.9907, 0.5975], ["O", 0.9832, 0.4317, 0.0024], ["O", 0.0431, 0.9165, 0.668], ["O", 0.9077, 0.5174, 0.2779], ["O", 0.3136, 0.9239, 0.3054], ["O", 0.8456, 0.7576, 0.3533], ["Hf", 0.1558, 0.0152, 0.2463], ["Hf", 0.5193, 0.2821, 0.3698], ["O", 0.3705, 0.5856, 0.2204], ["O", 0.6969, 0.9424, 0.3578], ["Hf", 0.6906, 0.0203, 0.0113], ["O", 0.1281, 0.7066, 0.72], ["Hf", 0.0036, 0.6667, 0.304], ["Sc", 0.9837, 0.3706, 0.3624], ["O", 0.161, 0.7266, 0.3681], ["O", 0.5879, 0.1733, 0.9635], ["O", 0.4183, 0.6048, 0.9141], ["O", 0.1811, 0.1265, 0.3828]]}, "structure_after_r2scan": {"lattice_angstrom": [[11.028, 0.175, 0.311], [0.175, 11.34, -0.096], [0.311, -0.096, 11.337]], "sites_fractional": [["O", 0.6224, 0.4069, 0.8796], ["Hf", 0.7689, 0.7569, 0.8923], ["Hf", 0.6609, 0.0662, 0.494], ["Sc", 0.1032, 0.0858, 0.5484], ["Hf", 0.9283, 0.2017, 0.0762], ["Hf", 0.606, 0.3269, 0.0756], ["O", 0.4348, 0.5104, 0.7025], ["O", 0.2866, 0.7867, 0.8632], ["O", 0.0719, 0.9194, 0.4376], ["O", 0.0439, 0.2664, 0.4995], ["O", 0.9806, 0.4114, 0.7839], ["O", 0.5714, 0.2002, 0.1978], ["O", 0.8244, 0.0619, 0.0921], ["Hf", 0.1243, 0.8688, 0.8182], ["O", 0.9448, 0.2562, 0.2362], ["Hf", 0.8082, 0.6125, 0.5488], ["Hf", 0.6408, 0.7657, 0.3799], ["Hf", 0.8777, 0.0091, 0.7322], ["Hf", 0.5714, 0.5589, 0.7968], ["Hf", 0.3341, 0.0909, 0.7388], ["O", 0.5206, 0.7348, 0.7513], ["O", 0.2134, 0.0208, 0.8549], ["O", 0.6758, 0.0598, 0.6763], ["O", 0.9833, 0.6629, 0.5125], ["O", 0.1737, 0.5563, 0.9262], ["Hf", 0.2722, 0.4291, 0.1862], ["Hf", 0.8902, 0.9118, 0.3932], ["O", 0.684, 0.7668, 0.5552], ["O", 0.7781, 0.3103, 0.7407], ["Sc", 0.2016, 0.1498, 0.9875], ["O", 0.9546, 0.7301, 0.1569], ["O", 0.7882, 0.8561, 0.0318], ["O", 0.4818, 0.2165, 0.7136], ["O", 0.0666, 0.0585, 0.0829], ["O", 0.4236, 0.7643, 0.0903], ["Hf", 0.6084, 0.8784, 0.6959], ["O", 0.6188, 0.6729, 0.9437], ["Hf", 0.6431, 0.2093, 0.7975], ["Hf", 0.4532, 0.8062, 0.9156], ["O", 0.4824, 0.1021, 0.3947], ["O", 0.7671, 0.0903, 0.8619], ["O", 0.4648, 0.7898, 0.3636], ["O", 0.8729, 0.4395, 0.5267], ["Hf", 0.2806, 0.6111, 0.7924], ["Hf", 0.7335, 0.5295, 0.2507], ["O", 0.5302, 0.9469, 0.5517], ["O", 0.8689, 0.6137, 0.9257], ["O", 0.6888, 0.496, 0.077], ["O", 0.0504, 0.7783, 0.956], ["Hf", 0.0277, 0.6138, 0.0283], ["O", 0.1276, 0.5673, 0.1687], ["O", 0.3587, 0.287, 0.2769], ["O", 0.2108, 0.3391, 0.0527], ["O", 0.1538, 0.406, 0.334], ["O", 0.528, 0.9807, 0.1087], ["O", 0.7888, 0.2965, 0.0088], ["O", 0.9613, 0.964, 0.2461], ["Hf", 0.9574, 0.9053, 0.0693], ["O", 0.6641, 0.2344, 0.4666], ["Hf", 0.359, 0.3461, 0.6679], ["Hf", 0.5108, 0.5968, 0.0881], ["O", 0.6268, 0.3969, 0.269], ["O", 0.6882, 0.585, 0.4215], ["O", 0.7941, 0.8436, 0.7376], ["Hf", 0.9336, 0.3209, 0.6447], ["O", 0.1752, 0.8455, 0.173], ["O", 0.2467, 0.2248, 0.6066], ["O", 0.2793, 0.0967, 0.1359], ["O", 0.9645, 0.9593, 0.8804], ["O", 0.4045, 0.3566, 0.4935], ["O", 0.2999, 0.7917, 0.537], ["Hf", 0.1238, 0.7741, 0.5438], ["Hf", 0.3149, 0.7602, 0.2475], ["Hf", 0.133, 0.3785, 0.8903], ["O", 0.9768, 0.1482, 0.6815], ["O", 0.8444, 0.0248, 0.5254], ["O", 0.4471, 0.9614, 0.7866], ["O", 0.6299, 0.6716, 0.2185], ["O", 0.2174, 0.4485, 0.7352], ["O", 0.2757, 0.2461, 0.8387], ["O", 0.4522, 0.4239, 0.0845], ["O", 0.7415, 0.5823, 0.7202], ["O", 0.6223, 0.8921, 0.8895], ["O", 0.0455, 0.2268, 0.9357], ["Hf", 0.4326, 0.0845, 0.2177], ["Hf", 0.8275, 0.4372, 0.9013], ["Hf", 0.3774, 0.9288, 0.4706], ["Sc", 0.239, 0.28, 0.4278], ["O", 0.2674, 0.0102, 0.5998], ["O", 0.9754, 0.4405, 0.0085], ["O", 0.0455, 0.9136, 0.6616], ["O", 0.9086, 0.5119, 0.2907], ["O", 0.3255, 0.9456, 0.2994], ["O", 0.8475, 0.7444, 0.3649], ["Hf", 0.1491, 0.0075, 0.243], ["Hf", 0.5286, 0.286, 0.3693], ["O", 0.3679, 0.5857, 0.2177], ["O", 0.7043, 0.9379, 0.3637], ["Hf", 0.6754, 0.0192, 0.0097], ["O", 0.1487, 0.7085, 0.7117], ["Hf", 0.0187, 0.6518, 0.3012], ["Sc", 0.9788, 0.3614, 0.3655], ["O", 0.1747, 0.7037, 0.3676], ["O", 0.5762, 0.1813, 0.9644], ["O", 0.4203, 0.6047, 0.9178], ["O", 0.1839, 0.1184, 0.3824]]}, "run_times": ["r²SCAN and HSE06 on the channel in our DFT code, 2 runs (3 to 12 atoms): 8 to 30 s each on 16 vCPUs (AMD EPYC, Intel Xeon).", "melt, quench and vibrations of the glass with PET-MAD, 6 runs (106 atoms): 2,211 to 2,326 s each on 4 vCPUs (AMD EPYC).", "r²SCAN relaxation of the glass in our DFT code, 6 runs (106 atoms): 157 to 809 s each on 16 vCPUs (AMD EPYC, Intel Xeon).", "levels of the glass in our DFT code, once with HSE06 and twice with dielectric-dependent PBE0, 6 runs (106 atoms): 526 to 819 s each on 16 vCPUs (AMD EPYC, Intel Xeon).", "melt and quench of the film with PET-MAD, 16 runs (124 atoms): 1,875 to 2,293 s each on 4 vCPUs (AMD EPYC).", "relaxation of the sheet on the film with PET-MAD and D3, 16 runs (160 atoms): 448 to 923 s each on 4 vCPUs (AMD EPYC).", "r²SCAN+rVV10 relaxation of the stack in our DFT code, 16 runs (160 atoms): 98 to 421 s each on 16 vCPUs (AMD EPYC, Intel Xeon)."]}